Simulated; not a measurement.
{"formula": "CaCuAsO4", "space_group": "Imma", "property": "lattice thermal conductivity", "of": {"temperature_K": 300}, "method": {"name": "harmonic phonons by finite displacements in r²SCAN", "program": "Our DFT code for the forces and phonopy 4.13 for the interpolation, with our own scripts for the force constants and sums", "known_error": "In our tests of r²SCAN, 11 of 136 crystals with a measured structure had an imaginary mode, and in 7 crystals whose lowest mode was at 20i to 73i cm⁻¹, VASP's lay within 9 cm⁻¹ of it."}, "notes": ["Wavevectors q are in the reciprocal axes of the conventional cell.", "The remaining notes are on the crystal's structure and ground state.", "r²SCAN binds monovalent Cu in oxides too weakly against divalent Cu and the metal, by about 0.1 eV for each Cu atom in our test against measurement. So it makes Cu₂O unstable against CuO and Cu, though the real one is stable.", "r²SCAN puts Cu's and Ag's filled d levels too high, so such a compound's gap is typically 0.8 to 1.5 eV too narrow, and can close."], "caution": "Some of these results are doubtful; see the notes after them.", "values": {"conductivity_W_per_m_K": null}, "structure": {"cell": {"a": 5.829, "b": 7.667, "c": 8.002}, "sites": [["Ca", "4a", 0, 0, 0], ["Cu", "4c", 0.25, 0.25, 0.25], ["As", "4e", 0, 0.25, 0.6052], ["O", "8h", 0, 0.0644, 0.713], ["O", "8i", 0.2453, 0.25, 0.4807]], "relaxed_in": "r²SCAN", "starting_structure": "a calculated one from the Alexandria database"}, "ground_state": {"method": "r²SCAN", "program": "our DFT code", "energy_above_hull_meV_per_atom": 87, "magnetic_order": "none"}, "notes_on_the_results": {"notes": ["No conductivity was calculated, since the Boltzmann equation needs every phonon to be real.", "There are imaginary modes at 3 of the 5 wavevectors that were calculated. The lowest calculated mode is 67i cm⁻¹ at q = (1/2, 0, 1/2). It has 38% of its kinetic energy on Cu, 34% on Ca and 18% on O. Cu moves furthest. So the crystal would distort at 0 K, unless zero-point motion prevents it. Heat can make such a structure stable, which harmonic phonons can't show."]}, "run_times": {"this_property": ["Our DFT code, r²SCAN single point, 19 runs (14 atoms, 128 k-points): 34 to 58 s each on 4 vCPUs (Intel Xeon), summing to 12 min.", "Our DFT code, r²SCAN single point, 46 runs (28 atoms, 64 k-points): 11 to 44 s each on 16 vCPUs, summing to 15 min.", "Our DFT code, r²SCAN DFPT permittivity and Born charges with their ground state (14 atoms, 96 k-points, further k-points of its own for the field's response): 29 s on 16 vCPUs (AMD EPYC).", "phonopy, phonon spectrum and thermal properties from given force constants (14 atoms): 11 s on 4 vCPUs (Intel Xeon).", "phonopy, phonon density of states from given force constants (14 atoms): 2 s on 4 vCPUs (AMD EPYC).", "Together these used 5.1 vCPU-hours."]}}